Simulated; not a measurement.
{"formula": "Bi2S3", "space_group": "C2/m", "property": "phonon spectrum", "method": {"name": "harmonic phonons by finite displacements in r²SCAN+rVV10", "program": "Our DFT code for the forces and phonopy 4.13 for the interpolation, with our own scripts for the force constants and sums", "known_error": "In our tests of r²SCAN, 11 of 136 crystals with a measured structure had an imaginary mode, and in 7 crystals whose lowest mode was at 20i to 73i cm⁻¹, VASP's lay within 9 cm⁻¹ of it."}, "notes": ["The force constants are from frozen waves at 6 distinct wavevectors, on a superlattice that is at least 7 Å across.", "The LO–TO splitting is from Born charges and ε∞ found by perturbation theory in our DFT code with r²SCAN.", "The optical frequencies at Γ are without the shift of the longitudinal modes.", "The zone's boundary is listed only where a wave doubles the cell.", "A negative frequency is an imaginary one.", "Wavevectors q are in the reciprocal axes of the conventional cell.", "The vibrations are calculated without spin–orbit coupling, which can shift them with such heavy atoms.", "The remaining notes are on the crystal's structure and ground state.", "Without spin–orbit coupling, the gap in r²SCAN+rVV10 of a compound of Pb, Bi or Po can be far wider than the real one, as it is in PbTe and Bi₂Te₃.", "With spin–orbit coupling a gap in r²SCAN+rVV10 is usually too narrow, so it needn't be nearer the real one than the gap without."], "caution": "Some of these results are doubtful; see the notes after them.", "structure": {"cell": {"a": 14.518, "b": 3.976, "c": 9.397, "beta": 95.62}, "sites": [["Bi", "4i", 0.1207, 0, 0.4892], ["Bi", "4i", 0.3171, 0, 0.8707], ["S", "4i", 0.135, 0, 0.9416], ["S", "4i", 0.2623, 0, 0.3412], ["S", "4i", 0.4606, 0, 0.6766]], "relaxed_in": "r²SCAN+rVV10", "starting_structure": "a guess, made by putting other elements into a known structure and scaling its cell"}, "values": {"has_imaginary_modes": true, "most_imaginary_frequency_cm-1": -11, "most_imaginary_at": "q = (1, 0, 0)", "highest_frequency_cm-1": 295, "optical_frequencies_at_gamma_cm-1": [31, 42, 43, 44, 59, 59, 71, 89, 98, 108, 130, 130, 156, 181, 185, 201, 211, 222, 222, 223, 226, 233, 259, 265, 267, 274, 288], "highest_longitudinal_frequency_at_gamma_cm-1": 295, "frequencies_at_zone_boundary_cm-1": {"q = (1, 0, 0)": [-11, 18, 21, 31, 38, 42, 53, 59, 64, 67, 78, 93, 110, 122, 152, 158, 181, 195, 204, 206, 223, 227, 227, 234, 249, 254, 264, 268, 277, 293], "q = (1, 0, 1/2)": [-3, 20, 25, 36, 38, 42, 57, 60, 70, 72, 85, 104, 127, 139, 144, 146, 186, 192, 206, 214, 224, 227, 227, 228, 241, 254, 265, 266, 280, 292], "q = (0, 0, 1/2)": [16, 25, 29, 30, 37, 40, 48, 60, 64, 68, 97, 104, 111, 123, 160, 179, 186, 191, 207, 215, 224, 227, 228, 230, 244, 261, 264, 270, 278, 288], "q = (1/2, 1/2, 0)": [47, 49, 50, 51, 54, 58, 59, 72, 87, 89, 95, 104, 113, 135, 149, 153, 188, 201, 205, 209, 212, 216, 220, 221, 236, 240, 257, 258, 275, 278], "q = (1/2, 1/2, 1/2)": [48, 48, 50, 50, 54, 61, 66, 73, 80, 88, 102, 102, 114, 142, 147, 163, 189, 193, 201, 207, 217, 220, 220, 226, 236, 239, 251, 254, 277, 280]}, "dispersion_cm-1": {"(ζ, 0, 0)": {"ζ = 0": [0, 0, 0, 31, 41, 44, 46, 59, 59, 75, 89, 98, 108, 130, 140, 156, 181, 198, 201, 211, 222, 222, 224, 226, 251, 259, 267, 268, 274, 294], "ζ = 1/2*": [-12, -11, 17, 35, 40, 43, 49, 58, 59, 74, 84, 97, 114, 117, 150, 155, 181, 198, 201, 209, 223, 224, 227, 228, 251, 257, 265, 268, 275, 294], "ζ = 1": [-11, 18, 21, 31, 38, 42, 53, 59, 64, 67, 78, 93, 110, 122, 152, 158, 181, 195, 204, 206, 223, 227, 227, 234, 249, 254, 264, 268, 277, 293]}, "(0, ζ, 0)": {"ζ = 0": [0, 0, 0, 31, 41, 43, 45, 59, 59, 71, 89, 98, 130, 130, 156, 180, 185, 201, 211, 214, 222, 223, 226, 233, 259, 265, 265, 267, 274, 288], "ζ = 1/2*": [45, 48, 50, 52, 53, 58, 60, 75, 84, 91, 97, 105, 110, 136, 149, 153, 188, 201, 209, 209, 210, 214, 220, 221, 236, 240, 256, 259, 272, 281], "ζ = 1": [-11, 18, 21, 31, 38, 42, 53, 59, 64, 67, 78, 93, 110, 122, 152, 158, 181, 195, 204, 206, 223, 227, 227, 234, 249, 254, 264, 268, 277, 293]}, "(0, 0, ζ)": {"ζ = 0": [0, 0, 0, 31, 41, 44, 45, 59, 59, 84, 89, 98, 108, 130, 156, 177, 181, 201, 211, 214, 222, 222, 225, 226, 253, 259, 267, 273, 274, 288], "ζ = 1/8*": [-2, 10, 11, 31, 40, 44, 47, 58, 59, 83, 90, 99, 110, 128, 156, 179, 181, 200, 210, 214, 222, 223, 225, 227, 252, 260, 266, 272, 275, 288], "ζ = 1/4*": [5, 19, 21, 31, 37, 41, 51, 56, 60, 79, 92, 102, 115, 121, 157, 180, 182, 196, 209, 214, 223, 224, 227, 227, 248, 261, 265, 271, 277, 288], "ζ = 1/2": [16, 25, 29, 30, 37, 40, 48, 60, 64, 68, 97, 104, 111, 123, 160, 179, 186, 191, 207, 215, 224, 227, 228, 230, 244, 261, 264, 270, 278, 288]}}, "density_of_states": {"bin_width_cm-1": 20, "percent_of_modes": [1, 5, 15, 8, 8, 4, 2, 4, 4, 7, 11, 12, 8, 6, 2], "percent_imaginary": 0.7}, "mean_frequency_cm-1": null, "zero_point_energy_meV_per_atom": null, "vibrational_entropy_J_per_K_mol_atoms": null, "isochoric_heat_capacity_J_per_K_mol_atoms": null}, "ground_state": {"method": "r²SCAN+rVV10", "program": "our DFT code", "energy_above_hull_meV_per_atom": 60, "magnetic_order": "none"}, "notes_on_the_results": {"notes": ["There are imaginary modes at 2 of the 6 wavevectors that were calculated. The lowest calculated mode is 11i cm⁻¹ at the zone-boundary point q = (1, 0, 0). It has 87% of its kinetic energy on Bi and 13% on S, and moves the atoms mostly along b. Bi moves furthest. So the crystal would probably distort at 0 K, unless zero-point motion prevents it. Heat can make such a structure stable, which harmonic phonons can't show. The interpolation between the waves goes down to 21i cm⁻¹, which may be its own error.", "The sums over the modes don't count as values, since they need every mode to be real. With every imaginary mode, which is 0.7% of all, taken as a real one of the same size, the sums over the zone give a mean frequency of 152 cm⁻¹, a zero-point energy of 28.3 meV per atom, and at 298 K an entropy of 38.9 and a heat capacity of 23.6 J/(K·mol of atoms).", "The dispersion's lines are in the reciprocal axes of the conventional cell, and run from Γ up to the wave that doubles the primitive cell. A point with * is interpolated, which is least sure for the lowest branches, and can make a real mode imaginary. At ζ = 0 the longitudinal modes have their shift for that direction. On a superlattice under 10 Å across, a low mode with * can be off by half or more, as one was in our test of HfVGe. A mode with * that lies below the lowest calculated one may be the interpolation's own error. Here the interpolation may well make the lowest modes too soft.", "The remaining notes are on the crystal's structure and ground state.", "The crystal's relaxation moved far from the starting structure.", "The crystal lies 60 meV per atom above another structure of this formula, a measured one (COD 9003474) in space group Pnma."]}, "run_times": {"this_property": ["Our DFT code, r²SCAN+rVV10 single point (10 atoms, 96 k-points): 16 s on 4 vCPUs (AMD EPYC).", "Our DFT code, r²SCAN+rVV10 single point, 82 runs: from 5 s (10 atoms, 96 k-points) to 25 s (20 atoms, 48 k-points) on 16 vCPUs (AMD EPYC), summing to 20 min.", "Our DFT code, r²SCAN DFPT permittivity and Born charges with their ground state (10 atoms, 60 k-points, 225-point k-mesh for the density and further k-points of its own for the field's response): 66 s on 16 vCPUs (AMD EPYC).", "phonopy, phonon spectrum and thermal properties from given force constants (10 atoms): 4 s on 4 vCPUs (AMD EPYC).", "phonopy, phonon density of states from given force constants (10 atoms): 2 s on 4 vCPUs (AMD EPYC).", "phonopy, phonon dispersion from given force constants (10 atoms): 2 s on 4 vCPUs (AMD EPYC).", "Together these used 5.7 vCPU-hours."]}}